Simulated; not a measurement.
{"step": "MoF6* + H* → MoF5* + HF*", "covered_by": "H*, 9 in the cell, or 7.3 a nm²", "face": "tetragonal MoSi₂(112)", "about": "Part of a network of reactions for the thermal atomic layer deposition of MoSi2 on itself. The slab was cut from the crystal at rev-vdW-DF2's lattice (a = 3.215, c = 7.867 Å), and is 8.3 Å thick, with its lowest 57% of atoms held and Si outermost. In rev-vdW-DF2 it had the lowest surface energy of 19 endings of 9 low-index faces that aren't polar, each in its smallest cell, at chemical potentials midway between those of the film's equilibria with its two neighbouring solids. In rev-vdW-DF2's tests of this slab with Cl, CO and an adatom, a finer k-mesh than the energies' moved an energy of adsorption by up to 0.02 eV (1.8%), a wider cell (where the site was the same) by 0.03 eV (2.3%), and more held layers by 0.09 eV (7.4%), where the percentages are of those energies' mean size. Its outer atoms shift off their symmetric places, in patterns that lie within 0.02 eV a cell of one another. The film is taken to be this form of the crystal, though it may grow in another, or be amorphous.", "method": "Plane-wave PAW DFT in our DFT code. rev-vdW-DF2 made the structures and vibrations, from starts that learned potentials proposed, and r²SCAN+rVV10, optB88-vdW and RPBE are single points on those structures. optB88-vdW is close kin to rev-vdW-DF2, so their agreement shows little. RPBE has no dispersion, so it binds large fragments too weakly, to the slab and to each other. A star marks what is adsorbed. Energies are electronic, with no zero-point energy unless they say so. PET-MAD ran with D3 dispersion. The slab is Mo24Si60, with its lowest 48 atoms held, in a cell of 1.24 nm² by 27.5 Å, with a dipole correction. Its k-mesh is 2×2 shifted for structures and 3×3 for energies, which are extrapolated from a Gaussian smearing of 0.2 eV. Each energy had a search for lower electronic states. rev-vdW-DF2's also tested for a magnet, and the other methods have spin only where it found one. In a bond or a structure the slab's atoms are marked (s) and the layer's (l), and z is from the slab's highest atom under the layer alone. Atoms count as bonded within 1.22 times the sum of their covalent radii plus 0.1 Å, and hollows of different stacking aren't told apart. Wavenumbers are with the slab held still, so by the reduced mass the stretch of a bond to one of its atoms is too low, by up to about half where that atom is much the lighter. The layer is held still too, so the stretch of a heavy atom's bond to one of its light atoms can be several times too low. The layer's copies are spectators, and whatever the equation names is added to them. Every structure has that same count, which stay whole on the slab but are arranged anew, and its energy is taken against the layer alone, as its own search arranged it, which needn't be the lowest way. What is added can squeeze the spectators into the rest of a small cell, which can cost more than on a wide face at this coverage. Only a metal atom that is added, bare or in a complex, may bond to spectators, and not if one of its ligands is their like. Any other bond to one counts as another species, and so as another step. Whether such a layer would form, or last at a process's temperature, isn't tested here. Each reactant and product is at its lowest found, in a cell of its own with the whole layer. But MoF6* was sought by landing the free molecule, so a lower form may lie behind a barrier. A path may pass through such a form, and the values still count from the given one.", "the_layer_alone_in_rev-vdW-DF2": {"copies_by_their_bonds": {"H to 1 Si": 6, "H to 1 Mo and 1 Si": 3}}, "search": "The learned potential PET-MAD began 36 scans and 80 guesses with the bonds half made, and refined the lowest. Another search began from a low pose of MoF6* that DFT had relaxed. DFT tried only the lowest few paths, and a lower one may exist. Moves between sites, of the spectators too, are taken to be faster than the step.", "known_errors": ["Against 15 barriers of small molecules on Ru, Rh, Ir and NiAl, derived from measurements (three are those of functionals that match molecular beams, one of them RPBE), the mean absolute error was 0.41 eV (46% of the mean size) in rev-vdW-DF2, 0.50 (55%) in r²SCAN+rVV10, 0.35 (39%) in optB88-vdW and 0.16 (18%) in RPBE. On average rev-vdW-DF2 put the 7 from the gas 0.56 eV (77%) too low, the 5 splittings on the surface 0.29 eV (31%) too low and the 3 recombinations 0.28 eV (22%) too high. In rev-vdW-DF2, 29 differences between them of over 0.2 eV (0.87 on average) were 58% off, and 86% had the right sign. So rev-vdW-DF2 missed our pass mark (0.2 eV and 25%, with differences under 50% off and 85% right in sign). RPBE met it. Trends between faces are barely tested. No measured case had a halogen, a precursor or a large ligand, or was on Mo or a silicide.", "In all 26 whole reactions that were checked against tabulated enthalpies (of metal halides, carbonyls and RuO₄), all four methods put the way from the gaseous precursor to the film too far uphill, by a mean 1.6 to 1.9 eV a molecule (47% to 57% of the mean size). Their spread doesn't show this error, and how it's shared among the steps is unknown.", "That check is of clean faces. Among spectators only two values were checked, water's binding among O on Ru and CO's barrier to burning among O on Rh (with 0.44 of a layer, against the measured 0.5), and the mean absolute error was 0.18 eV (20% of the mean size) in rev-vdW-DF2, 0.33 (37%) in r²SCAN+rVV10, 0.18 (21%) in optB88-vdW and 0.27 (30%) in RPBE. These are too few for a pass.", "A lower arrangement may exist. A fragment that is no step's reactant has seldom had such a start.", "Of 161 random states and tops on covered faces, a search twice as long from another seed found one lower by over 0.1 eV for 29 (18%), by 1.12 eV at most, and only a higher one for 25. It found one for 1 of the 2 that had none.", "In 14 random cases with no spin in the narrower cells, VASP's r²SCAN+rVV10 gave the saddles' heights over their two ends within 0.008 eV of this program's on average (1.0% of their mean size), and 0.04 eV at worst."], "outcome": "The top is a saddle that was converged on DFT's forces, with a negative curvature along its mode. DFT relaxations from its two sides gave the structures before and after it. Those could stop at 0.05 eV/Å, so either may be a shelf and no true minimum.", "top_above_the_reactants_eV": {"covered": {"rev-vdW-DF2": 2.62, "r²SCAN+rVV10": 2.95, "optB88-vdW": 2.64, "RPBE": 2.42, "range": "0.53 eV, 20% of their mean size (0.33 eV without RPBE)"}}, "rates": {"about": "By transition-state theory, at kT/h over the highest in free energy of the top and the two sides, with no tunnelling, diffusion or count of equivalent paths. Where two fragments meet, a constant is per site, and is to be multiplied by both coverages. The adsorbate's atoms vibrate harmonically on a rigid slab, with imaginary modes and those under 50 cm⁻¹ raised to that, which understates the entropy of what is loosely bound. They leave out the layer's own vibrations and the entropy of its arrangements. The products apart have no energy here, so no rise to them is counted.", "°C": [200, 300, 400], "forward": {"rev-vdW-DF2_zero_point_change_to_the_top_eV": -0.12, "rev-vdW-DF2_prefactor_over_the_top_at_300_°C_per_s": "6.7e+13", "log10_rate_constant_per_s": {"rev-vdW-DF2": [-12.9, -8.2, -4.8], "r²SCAN+rVV10": [-16.4, -11.0, -7.2], "optB88-vdW": [-13.1, -8.3, -4.9], "RPBE": [-10.7, -6.4, -3.3], "range": [5.7, 4.6, 3.9], "range_without_RPBE": [3.5, 2.8, 2.4]}}}, "in_rev-vdW-DF2": {"apart": {"MoF6*": "F to 1 Si (×2)", "H*": "H to 1 Si", "MoF5*": "Mo to 1 Mo and 2 Si; F to 1 Si (×3)"}, "along_the_path": {"before": {"eV_against_the_top_on_the_structures_mesh": -2.07, "parting_Mo1–F4_Å": 2.29, "forming_F4–H8_Å": 3.0, "bonded": "F to 1 Si (×2); H to 1 Mo and 1 Si"}, "top": {"eV_against_the_top_on_the_structures_mesh": 0.0, "parting_Mo1–F4_Å": 3.65, "forming_F4–H8_Å": 1.14, "bonded": "F to 1 Si (×2)"}, "after": {"eV_against_the_top_on_the_structures_mesh": -0.29, "parting_Mo1–F4_Å": 3.72, "forming_F4–H8_Å": 0.95, "bonded": "F to 1 Si"}}, "at_the_top": {"bonds_to_the_slab_Å": {"F4–Si(s)": [1.97], "F6–Si(s)": [1.81]}, "own_bonds_Å": {"Mo1–F2": 1.88, "Mo1–F3": 1.86, "Mo1–F5": 1.85, "Mo1–F6": 2.16, "Mo1–F7": 1.85, "F4–H8": 1.14}, "bader_charge_e": -1.12, "bader_charges_e": {"Mo1": 2.45, "F2": -0.59, "F3": -0.6, "F4": -0.76, "F5": -0.57, "F6": -0.85, "F7": -0.59, "H8": 0.39}, "work_function_eV": {"the_layer_alone": 4.85, "with_it": 5.6}, "moment_of_the_cell_μB": 1.76, "wavenumbers_cm-1": "680i 14 17 43 62 79 90 115 121 132 166 168 185 197 199 229 362 502 523 618 649 656 674 1177", "to_the_nearest_spectators_Å": ["F3–H(l) 2.65", "F6–H(l) 2.67", "F6–H(l) 2.94"], "structure_Å": "Mo1 0.00 0.00 3.24; F2 -0.88 -0.20 4.89; F3 -0.52 -1.66 2.59; F4 -3.17 -0.45 1.48; F5 1.68 0.23 3.97; F6 1.07 0.16 1.37; F7 -1.00 1.48 2.73; H8 -4.06 -0.48 0.78; Si(s) -2.12 -0.42 -0.18; Si(s) 1.33 0.47 -0.40; H(l) 0.83 -3.67 1.49; H(l) 2.01 -2.14 0.40; H(l) 3.96 -0.39 1.49"}}, "notes": ["The clean face's top is no saddle.", "The two faces' tops are bound in unlike ways, so their difference includes a change of path."], "doubts": ["Some of these results are doubtful; see the notes after them."], "notes_on_the_results": {"doubts": ["In MoF6* one Mo–F bond is 2.38 Å, against another's 1.86, so that ligand has nearly left.", "In MoF6* one Mo–F bond is 2.36 Å, against another's 1.86, so that ligand has nearly left.", "In MoF6* on the clean face one Mo–F bond is 2.40 Å, against another's 1.86, so that ligand has nearly left.", "MoF5*, with the layer, moves an atom of the slab by about 0.81 Å, so it doesn't simply lie on the face as that was cut."]}, "run_times": ["a search for a fragment's layers with the learned potential PET-MAD (113 atoms): 2,880 s on 16 vCPUs (AMD EPYC).", "anneals by molecular dynamics, and relaxations with a learned potential, and not DFT (93 atoms): 134 s on one shared H100.", "relaxations with a learned potential, and not DFT (93 atoms): 2 s on one shared H100.", "rev-vdW-DF2 relaxation of a slab in our DFT code, 5 runs (93 atoms): 46 to 64 s each on 16 vCPUs (AMD EPYC).", "rev-vdW-DF2 single point on a slab in our DFT code, with a search for lower electronic states, 3 runs (93 atoms): 30 to 260 s each on 16 vCPUs (AMD EPYC).", "a search for a fragment's poses with the learned potential PET-MAD (91 atoms): 348 s on 16 vCPUs (AMD EPYC).", "a search for a step's saddles with the learned potential PET-MAD, 3 runs (92 to 101 atoms): 3,257 to 6,932 s each on 16 vCPUs (AMD EPYC, Intel Xeon).", "a search for a fragment's poses among spectators with the learned potential PET-MAD (100 atoms): 367 s on 16 vCPUs (Intel Xeon).", "rev-vdW-DF2 search for a saddle and its ends in our DFT code, with the learned potential PET-MAD choosing the steps, 2 runs (101 atoms): 7,024 to 9,142 s each on 16 vCPUs (AMD EPYC).", "r²SCAN+rVV10 single point on a slab in our DFT code, with a search for lower electronic states (93 atoms): 132 s on 16 vCPUs (AMD EPYC).", "optB88-vdW single point on a slab in our DFT code, with a search for lower electronic states (93 atoms): 60 s on 16 vCPUs (AMD EPYC).", "RPBE single point on a slab in our DFT code, with a search for lower electronic states (93 atoms): 64 s on 16 vCPUs (Intel Xeon).", "rev-vdW-DF2 single point on a slab in our DFT code, with a search for lower electronic states (101 atoms): 177 s on 32 vCPUs (AMD EPYC).", "r²SCAN+rVV10 single point on a slab in our DFT code, with a search for lower electronic states (101 atoms): 373 s on 32 vCPUs (AMD EPYC).", "optB88-vdW single point on a slab in our DFT code, with a search for lower electronic states (101 atoms): 159 s on 32 vCPUs (AMD EPYC).", "RPBE single point on a slab in our DFT code, with a search for lower electronic states (101 atoms): 85 s on 32 vCPUs (AMD EPYC).", "rev-vdW-DF2 force constants of an adsorbate by finite differences in our DFT code, 2 runs (101 atoms): 543 to 596 s each on 16 vCPUs (AMD EPYC)."]}